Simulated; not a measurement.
{"formula": "MgCuAl", "space_group": "Amm2", "property": "optical response and colour of a metal", "method": {"name": "r²SCAN", "program": "dft", "known_error": "In our tests on 21 metals, its reflectance near 633 nm missed the measured one by 4 percentage points in the median, but by 19 to 28 in copper, TiN and AuAl₂, and in an earlier test by 38 in VN."}, "notes": ["The spectrum is that of independent particles, without local fields or spin–orbit coupling. The free electrons' damping isn't calculated, but taken as 0.1 eV. The transitions between bands are smeared by 0.1 eV, and their lifetimes, which would smooth peaks and dips, are left out.", "A reflectance is a flat surface's at normal incidence, and the colour is that of its mirror reflection in daylight. They and ε are means over polarisations. The film is free-standing and has that mean ε, and the sunlight is AM1.5G. The sphere is far smaller than the wavelength, and a value for a range is a mean over photon energy.", "r²SCAN puts the filled d bands of Cu too high, so any transitions from them begin too low, in a true metal by some tenths of an eV.", "The lowest plasmon is taken as the first energy at which ε₁ rises through zero with an ε₂ under 2, or under 5 if that zero is sharp. The strongest peak of energy loss can lie far higher. Over 8 eV ε₁ often grazes zero, so the plasmon can be many eV wide, and another zero could have counted. Its energy hasn't been tested against measurement."], "values": {"unscreened_plasma_energy_of_free_electrons_eV": 4.27, "least_unscreened_plasma_energy_over_polarisations_eV": 4.13, "polarisation_of_plasmon_and_onset": "none, as they are those of the mean ε", "lowest_plasmon_eV": 13.96, "interband_onset_eV": null, "reflectance_percent": {"450 nm": 73, "550 nm": 74, "633 nm": 75, "650 nm": 74}, "permittivity_at_633_nm": {"ε1": -22, "ε2": 31}, "interband_ε2": {"0.5 eV": 130, "0.75 eV": 106, "1 eV": 71, "1.25 eV": 59, "1.5 eV": 41, "2 eV": 29, "3 eV": 11, "5 eV": 3.9}, "plasmonic_quality_−ε1/ε2_at_633_nm": 0.71, "colour_CIELAB": {"L*": 89, "a*": 0, "b*": 1, "C*": 1}, "sunlight_absorbed_by_an_opaque_piece_percent": 25, "daylight_through_a_10_nm_film_percent": 15, "width_of_hyperbolic_range_eV": 0.0, "absorption_of_a_small_sphere_in_water_um2_per_um3": {"400 to 700 nm": 9.7, "700 to 1350 nm": 2.7}, "mean_interband_ε2_from_800_to_2500_nm": 81}, "structure": {"cell": {"a": 8.26, "b": 5.162, "c": 8.847}, "sites": [["Mg", "4c", 0.18, 0, 0], ["Mg", "4c", 0.2978, 0, 0.3303], ["Cu", "4c", 0.2527, 0, 0.668], ["Cu", "4d", 0, 0.2487, 0.2596], ["Al", "2a", 0, 0, 0.5101], ["Al", "2b", 0.5, 0, 0.834], ["Al", "4e", 0.5, 0.2501, 0.083]], "relaxed_in": "r²SCAN", "starting_structure": "a guess, made by putting other elements into another crystal's structure, and relaxing or resizing it with learned potentials"}, "ground_state": {"method": "r²SCAN", "program": "dft", "energy_above_hull_meV_per_atom": 51, "magnetic_order": "none"}, "notes_on_the_results": {"notes": ["The free electrons' plasma energy is 4.27 eV (4.4 along a, 4.1 along b and 4.3 along c). The mean ε₁ first rises through zero at 0.41 eV, but with an ε₂ of 136 that is too damped to count as a plasmon. The lowest zero that is sharp, or has little loss, is the plasmon at 13.96 eV.", "Up to 8 eV, the mean ε₂ of the transitions between bands has a local peak of 140 at 0.6 eV. It is already over 1 at 0.3 eV, the lowest energy that is looked at, so no onset is given. A clear window, in which it stays under 1 just above the plasmon, is looked for only where the plasmon lies under 5 eV.", "At 633 nm, depending on the polarisation, it reflects 70% along a, 77% along b and 77% along c, a contrast of 7 points.", "The absorption of a small sphere of it in water has no strong, clear peak between 0.5 and 5 eV, but rises to 112 μm² per μm³ by 5 eV. The sphere's plasmon needs ε₁ near −3.5 and a small ε₂.", "From 0.38 eV to 0.66 eV, ε₁ is negative for one polarisation and positive for another. But to count as hyperbolic it has to be larger in size than ε₂ in both, and no such range is 0.05 eV wide. Within that stretch it comes nearest at 0.58 eV, where ε is −30 + 141i along a, 29 + 147i along b and 4.8 + 162i along c.", "The remaining notes are on the crystal's structure and ground state.", "The crystal lies 51 meV per atom above another structure of this formula, one from our own calculations in space group Cmcm."]}, "run_times": {"this_property": ["r²SCAN single point with independent-particle optics (12 atoms, 336 k-points, 168-point k-mesh for the optics, 123 bands, k·p interpolation between the k-points): 69 s on 4 vCPUs (AMD EPYC)."]}}